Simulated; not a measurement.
{"formula": "BaGeF6", "space_group": "R-3m", "property": "band gap", "method": {"name": "HSE06, without phonons or spin–orbit coupling, but for the values that name the coupling", "program": "dft", "known_error": "In our tests on 19 halides to which it gave over 6 eV, HSE06 was 2 eV narrower than the measured gap on average."}, "structure": {"cell": {"a": 7.341, "c": 7.108}, "sites": [["Ba", "3a", 0, 0, 0], ["Ge", "3b", 0, 0, 0.5], ["F", "18h", 0.1137, 0.8863, 0.6515]], "relaxed_in": "r²SCAN", "starting_structure": "a measured one from the Crystallography Open Database"}, "values": {"band_gap_eV": 8.56, "gap_type": "direct", "valence_top_at": "Γ", "conduction_bottom_at": "Γ", "least_direct_gap_eV": 8.56, "band_gap_with_spin_orbit_eV": 8.57}, "ground_state": {"method": "r²SCAN", "program": "dft", "energy_above_hull_meV_per_atom": 0, "band_gap_eV": 7.06, "magnetic_order": "none"}, "notes_on_the_results": {"notes": ["The gap with spin–orbit coupling is HSE06's, plus the 0.01 eV that the coupling adds to the gap in r²SCAN on this structure."]}, "run_times": {"this_property": ["HSE06 single point (8 atoms, 54 k-points): 14 s on 16 vCPUs (AMD EPYC).", "r²SCAN+SOC single point with band energies (8 atoms, 100 k-points, with a search for the band edges): 13 s on 16 vCPUs (AMD EPYC).", "Together these used 7.2 vCPU-minutes.", "Of these, the runs added for a study of the band edges with spin–orbit coupling used 3.5 vCPU-minutes."]}}